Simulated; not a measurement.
{"formula": "PtS", "space_group": "P4_2/mmc", "property": "point defect", "of": {"defect": "interstitial Li"}, "method": {"name": "HSE06 supercell at one k-point, with the atoms held where r²SCAN left them after a search in PBEsol, and corrected for its size", "program": "VASP 6.6.1, with our DFT code for the band gap and the permittivities, and pydefect 0.10.1 for the correction", "known_error": "This sort of defect wasn't checked systematically, but donors' levels deeper than 0.1 eV were 0.3 eV from measured ones on average, and anion vacancies' 0.5 eV."}, "notes": ["This method can miss carriers that trap themselves on low-spin Co in its oxides, so it may miss one on Pt here, and a shallow level may in truth be deep.", "Only the nearest neighbours are listed, so longer bonds may be left out.", "A shallow level's depth isn't the hybrid's own, since the model takes its mass and permittivity from the study in r²SCAN."], "caution": "Some of these results are doubtful; see the notes after them.", "structure": {"cell": {"a": 3.495, "c": 6.112}, "sites": [["Pt", "2c", 0, 0.5, 0], ["S", "2e", 0, 0, 0.25]], "relaxed_in": "r²SCAN", "starting_structure": "a measured one from the Crystallography Open Database"}, "values": {"host_band_gap_eV": 1.66, "stable_charges": [1, 0], "transition_levels": [{"charges": "+1/0", "above_valence_band_eV": 1.63, "below_conduction_band_eV": 0.02, "kind": "shallow donor"}]}, "ground_state": {"method": "r²SCAN", "program": "our DFT code", "energy_above_hull_meV_per_atom": 0, "magnetic_order": "none"}, "notes_on_the_results": {"notes": ["Charges from +1 to −1 were calculated, in a supercell of 48 atoms whose images lie 9.9 Å apart. There, at one k-point, VASP relaxed five defect structures with PBEsol, and then, with r²SCAN, the best at each charge that the defect held. A relaxation stops, often at its first step in the second functional, once it is predicted to gain under 4 meV more in the first or 8 meV in the second, and that gain is counted. One that runs out of steps may have up to 50 meV left. The size correction (after Kumagai and Oba) uses a static permittivity of 12.3 to 16.5 by axis.", "VASP then ran HSE06 on two of the defect's structures and on the perfect cell, with the atoms held. Those are the states that were stable in r²SCAN or might become so, and the hybrid hasn't tested any other charge. The valence-band top is the perfect cell's highest level, moved by r²SCAN's step from its k-point to the true top, and the gap of 1.7 eV is HSE06's by our DFT code. These values leave out spin–orbit coupling, which narrows the ground state's gap by 0.09 eV.", "As the Fermi level rises through the gap, the defect's charge goes from +1 to 0. (+1/0) is shallow: no deeper state of its electron was found, and a hydrogen-like model with a calculated band mass of 0.32 free-electron masses binds it by roughly 0.024 eV. No negative state was found to be stable in the gap.", "Counting from the valence-band top, the study from r²SCAN's energies, in the same gap, has (+1/0) shallow, about 0.024 eV from its own band's edge by a hydrogen-like model.", "At a charge of +1, it has 4 Pt at 2.42 Å and 4 S at 2.53 Å.", "In HSE06 some of the charge is in a band at a charge of 0, so that state is left out.", "These further numbers aren't settled. A state at a charge of 0 isn't counted, since some of the charge is in a band. If it is counted, then by HSE06's own states, at +1 and 0, (+1/0) lies 0.01 eV below the conduction-band bottom. The energy of so spread an electron depends on the cell. At its one k-point, the perfect crystal's lowest empty level lies 0.34 eV above the conduction-band bottom, and the electron gains up to 0.15 eV by exchange with itself.", "The remaining notes are on the crystal's structure and ground state.", "Learned potentials relaxed some other structures of this formula and put them higher, and DFT didn't calculate them, so one may still be lower.", "At its size, the gap in r²SCAN is typically 20 to 40% too narrow, by our tests, and can be under half the real one."]}, "run_times": {"this_property": ["Our DFT code, r²SCAN single point (4 atoms, 128 k-points): 1 s on 4 vCPUs (AMD EPYC).", "Our DFT code, HSE06 single point with band energies (4 atoms, 216 k-points, bands at 2 k-points): 30 s on 16 vCPUs (AMD EPYC).", "Our DFT code, r²SCAN single point with band energies (4 atoms, 405 k-points, bands at 4 k-points): 3 s on 4 vCPUs (AMD EPYC).", "Our DFT code, r²SCAN DFPT Γ-point phonons, permittivity and Born charges with their ground state (4 atoms, 486 k-points, 800-point k-mesh for the field's response in a reduced basis): 63 s on 16 vCPUs (AMD EPYC).", "pydefect, finite-size charge corrections, 6 runs: 2 s each on 4 vCPUs (Intel Xeon), summing to 12 s.", "Its runs, timed or not, include those on the perfect crystal, and the semilocal search for the defect's structures."]}}